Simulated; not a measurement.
{"material": "amorphous Si₆₃H₂₈C₉ at 2.246 g/cm³", "family": "covalent amorphous films", "design": {"base": "Si", "second": "C", "second_percent": 9, "third": "H", "third_percent": 28, "fourth": null, "fourth_percent": 0, "packing": 101}, "nominal_atomic_percent": {"C": 9.0, "H": 28.0, "Si": 63.0}, "method": "Learned potentials (NEPs) cooled 6 melts of about 122 atoms (starting temperature 2600 to 3000 K) at 5.6 to 26 K/ps, at the design's density. Of several coolings of each, the amorphous one of lowest energy was annealed by the learned potential PET-MAD. The amorphous ones were 6 from NEP89. r²SCAN+rVV10 then relaxed each glass's atoms at 0 K. Springs hindered gas molecules from forming while it was hot, and where there is Si they also hinder any O from bonding to C or H. The density is an input. So fast a quench leaves far more dangling bonds than a real film has, and the composition may really crystallise or unmix. VASP then calculated the cells in r²SCAN+rVV10 at one k-point, without spin. A cell counts as relaxed if no force is over 0.15 eV/Å. A learned potential proposes how the ions follow a strain or a field, and directions in which it slides are pinned. That can leave one cell's modulus a fifth too high. The moduli are Voigt's averages, an upper bound. Neighbours are counted within 0.4 Å of the sum of their covalent radii but not across four-membered rings, and their means are over the atoms other than hydrogen. The mean bond length averages each kind of bond's median, and leaves out bonds to hydrogen. The formation energy is from the elements' crystals and molecules, whose runs had their own cutoff and k-meshes, with no correction. The electrons' responses are plain r²SCAN's. The spectrum is of independent electrons on a finer mesh, with the empty bands raised by HSE06's shift. The index is at 633 nm, from ε∞ in a finite field, with that spectrum's dispersion. A defect's absorption can pull a cell's index below √ε∞.", "check_against_measurements": {"summary": "Against measurements on deposited films, at their measured densities, this method's mean error, and its root-mean-square error in a change, were: Young's modulus 15% high and 31% (9 cases, and 4 with no value); index 31% high and 76% (10 cases, and 7 with no value); dielectric constant κ 4% low and 23% (13 cases, and 1 with no value). Over amorphous materials of all sorts, they were 1% high and 2% for 50 bond lengths, and 1% high and 13% for 53 coordination numbers. The index did no better than predicting no change. No formation energy or thermal conductivity was compared.", "properties": {"Young's modulus": {"bar": "missed, with an error in a change of 31%, against a bar of 22% and 143% for predicting no change", "least_change_taken_as_resolved": "37%"}, "dielectric constant κ": {"bar": "missed, with an error in a change of 23%, against a bar of 15% and 40% for predicting no change", "least_change_taken_as_resolved": "27%"}, "mean bond length": {"bar": "missed, with an error in a change of 2.7% among films, against a bar of 2% and 22% for predicting no change", "least_change_taken_as_resolved": "4%"}, "mean coordination number": {"bar": "missed, with an error in a change of 13% (15% among films), against a bar of 10% and 69% for predicting no change", "least_change_taken_as_resolved": "17%"}}, "failed": {"refractive index": "an error in a change of 76%, against a bar of 3.5% and 18% for predicting no change"}}, "caution": "Some of these results are doubtful; see the notes after them.", "density_g_per_cm3": {"mean": 2.246, "standard_error": 0.0, "cells": 6}, "youngs_modulus_gpa": {"mean": 98.149, "standard_error": 2.684, "cells": 6}, "mean_coordination": {"mean": 4.021, "standard_error": 0.021, "cells": 6}, "mean_bond_length_angstrom": {"mean": 2.278, "standard_error": 0.009, "cells": 6}, "formation_energy_ev_per_atom": {"mean": 0.179, "standard_error": 0.005, "cells": 6}, "pressure_gpa": {"mean": 4.23, "standard_error": 0.43, "cells": 6}, "reuss_lower_bound_on_youngs_modulus_gpa": 95.936, "neighbours": {"C": {"C": {"number": 0.455, "median_distance_angstrom": 1.531}, "H": {"number": 2.091, "median_distance_angstrom": 1.093}, "Si": {"number": 1.455, "median_distance_angstrom": 1.882}}, "H": {"C": {"number": 0.676, "median_distance_angstrom": 1.093}, "Si": {"number": 0.328, "median_distance_angstrom": 1.488}}, "Si": {"C": {"number": 0.209, "median_distance_angstrom": 1.882}, "H": {"number": 0.146, "median_distance_angstrom": 1.488}, "Si": {"number": 3.67, "median_distance_angstrom": 2.337}}}, "notes_on_the_results": {"known_limit": "A later test found that the cells of amorphous Si₆₃H₂₈C₉ at 2.246 g/cm³ (a packing of 101) have partly unmixed. On average, Si is 93% of the atoms in a cell's richer half and 42% in the other, where a random mix would give about 70% and 56%. The means over the cells may therefore depend on their size, and needn't be a uniform film's. ", "remarks": ["Cell 1 gave no response to a field. Its ε∞ was very uneven or far too large, as a level in the gap can make it, and is left out.", "Cell 3 gave no response to a field. Its gap in r²SCAN is under 0.25 eV, which is too narrow for a finite field.", "Cell 4 gave no response to a field. Its gap in r²SCAN is under 0.25 eV, which is too narrow for a finite field.", "Cell 2's response to a field is kept, but is doubtful. Its gap in r²SCAN is under 0.25 eV on the spectrum's finer mesh, and defect levels often inflate such a cell's ε∞, which here is 14.7.", "The cells together hold free molecules, which a real film might lose: 2 C2H6, 4 CH4.", "HSE06's highest filled and lowest empty levels at Γ, which may be a defect's, lie 0.44, 0.50, 0.39, 0.37 eV apart in the cells. It puts the six levels on each side of the gap 0.34 eV further apart, on average, than r²SCAN does."]}, "run_times": ["melt and quenches on learned NEPs in LAMMPS, and an anneal on PET-MAD-S 1.6, 6 runs (121 to 122 atoms): 3,312 to 3,538 s each on 4 vCPUs (Intel Xeon).", "r²SCAN+rVV10 relaxation in VASP, 6 runs (121 to 122 atoms): 585 to 937 s each on 16 vCPUs (AMD EPYC, Intel Xeon).", "r²SCAN response to a field in VASP, 2 runs (122 atoms): 3,544 to 4,075 s each on 16 vCPUs (AMD EPYC).", "r²SCAN+rVV10 force constants in VASP, 2 runs (122 atoms): 687 to 867 s each on 16 vCPUs (AMD EPYC).", "r²SCAN+rVV10 elastic constants in VASP, 6 runs (121 to 122 atoms): 904 to 1,524 s each on 16 vCPUs (AMD EPYC).", "HSE06 levels in VASP, 4 runs (121 to 122 atoms): 118 to 183 s each on 16 vCPUs (AMD EPYC).", "r²SCAN optical spectrum in VASP, 4 runs (121 to 122 atoms): 515 to 1,234 s each on 16 vCPUs (AMD EPYC, Intel Xeon).", "r²SCAN response to a field in VASP, with no result, 2 runs: 64 to 84 s each on 16 vCPUs (AMD EPYC, Intel Xeon)."]}